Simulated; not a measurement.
{"formula": "La6SiP2Te3", "space_group": "C2/m", "property": "orbital make-up of the electronic states", "method": {"name": "r²SCAN+rVV10, with Löwdin's projections of the states", "program": "our DFT code", "known_error": "In our tests on 61 crystals, our DFT code and VASP agreed within 0.05 eV on a centre and 1 point on a share nine times in ten, but another choice of orbitals often changes a share by 10 to 60% of itself, and typically moves a centre by 0.1 eV, or by 0.3 for an early metal's d and 0.7 for a metal's p."}, "notes": ["Our DFT code projects the states on free atoms' orbitals, made orthogonal by Löwdin's method, and our own script averages over energy, so counts and shares are approximate.", "A shell's centre is the mean energy of the middle 80% of its filled states, over all its element's atoms, and its marks are the means around their 10% and 90% points. Its count includes its share of the bonds, so a formally empty shell has one too.", "Densities of states are of both spins, and are converged to about 5%, except beside narrow peaks and in dips. Those at the Fermi level are averaged over about 0.1 eV, so beside a steep edge they take in its tail.", "The rest of the states lies in shells that aren't named, such as most elements' outer s, or in no orbital, as between the atoms. Most metals' empty p shells aren't projected on, so their neighbours' counts and shares take in part of that weight.", "The d shell of La is wide enough to take in part of the neighbours' states, so its weight in the filled states and at the Fermi level can be too high.", "The f shell of La is empty in the free atom, so its count is mixed in from other states, and its weight in the filled states and at the Fermi level depends much on the projection.", "These states are calculated without spin–orbit coupling, which would split Te 5p."], "structure": {"cell": {"a": 19.54, "b": 4.397, "c": 9, "beta": 105.17}, "sites": [["La", "4i", 0.1604, 0, 0.1008], ["La", "4i", 0.1736, 0, 0.5656], ["La", "4i", 0.4934, 0, 0.7646], ["Si", "2a", 0, 0, 0], ["P", "4i", 0.3321, 0, 0.6644], ["Te", "2c", 0, 0, 0.5], ["Te", "4i", 0.3331, 0, 0.1678]], "relaxed_in": "r²SCAN+rVV10", "starting_structure": "a calculated one from the Alexandria database"}, "values": {"filled_shells": {"La 5d": {"electrons_per_atom": 2.0, "centre_eV": null, "lower_mark_eV": null, "upper_mark_eV": -0.6}, "La 4f": {"electrons_per_atom": 0.2, "centre_eV": -2.12, "lower_mark_eV": -5.0, "upper_mark_eV": -0.4}, "Si 3p": {"electrons_per_atom": 3.0, "centre_eV": -1.28, "lower_mark_eV": -2.0, "upper_mark_eV": -1.0}, "P 3p": {"electrons_per_atom": 3.8, "centre_eV": -2.55, "lower_mark_eV": -3.4, "upper_mark_eV": -2.2}, "Te 5s": {"electrons_per_atom": 1.6, "centre_eV": -11.73, "lower_mark_eV": -11.9, "upper_mark_eV": -11.5}, "Te 5p": {"electrons_per_atom": 4.4, "centre_eV": -3.45, "lower_mark_eV": -4.3, "upper_mark_eV": -2.4}}, "states_at_the_fermi_level_per_eV_per_atom": 0.39, "mean_states_per_eV_per_atom_in_ranges_from_the_fermi_level": {"−1.5 to 0 eV": 0.42, "−0.3 to 0 eV": 0.32, "0 to 0.3 eV": 0.43, "0 to 1.5 eV": 0.71}, "shares_at_the_fermi_level_percent": {"La 5d": 77, "La 4f": 9, "Te 5p": 5, "Si 3p": 3, "P 3p": 2, "the rest": 4}, "states_at_the_fermi_level_per_eV_per_atom_of_its_element": {"La 5d": 0.6, "La 4f": 0.074, "Si 3p": 0.14, "P 3p": 0.054, "Te 5s": 0.002, "Te 5p": 0.073}}, "ground_state": {"method": "r²SCAN+rVV10", "program": "our DFT code", "energy_above_hull_meV_per_atom": 2, "magnetic_order": "none"}, "notes_on_the_results": {"notes": ["Part of La 5d lies far down, among the s bands, which pull its lower mark down to −7.8 eV, and can pull its centre too, which comes out at −2.74 eV, so neither is given as a value.", "Energies are from the Fermi level, and states are counted down to −12 eV, or −17 for La 5d, Si 3p, P 3p, Te 5s and Te 5p. A shell may have gaps between its marks, so its centre is a mean and needn't be a level. Weight in a distant band can pull a mark far out, and the centre too.", "Within 1.5 eV of the Fermi level the density of states, per eV and atom and averaged over about 0.1 eV, is highest (1.47) at the upper end of that range. Within 1.5 eV of the Fermi level it is lowest (0.086) at −0.75 eV."]}, "run_times": {"this_property": ["Our DFT code, r²SCAN+rVV10 single point with density of states (12 atoms, 256 k-points, 1,800-point k-mesh for the density of states): 2.0 min on 16 vCPUs (AMD EPYC)."]}}